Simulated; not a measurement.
{"formula": "NiF2", "space_group": "P4_2/mnm", "property": "relaxed structure and ground state", "method": {"name": "PBE", "program": "VASP 6.6.1", "in_general": "The crystal is relaxed with density functional theory in VASP, a plane-wave PAW code, using PBE, a GGA functional, with spin. DFT starts from a learned potential's guess (PET-MAD or PET-OMat) where that lies near the starting structure, and from the starting structure too where the guess goes far. A few collinear magnetic orders are tried wherever a moment survives, and the relaxation keeps the starting symmetry unless such an order lowers it. All this is at 0 K, for perfectly ordered crystals, without zero-point energy, spin–orbit coupling, a Hubbard U or long-range dispersion forces. VASP gives the energies, forces and stresses, and our own optimiser moves the atoms and the cell, with the stress corrected for the finite cutoff."}, "structure": {"cell": {"a": 4.723, "c": 3.1}, "sites": [["Ni", "2a", 0, 0, 0], ["F", "4f", 0.3035, 0.3035, 0]], "relaxed_in": "PBE", "starting_structure": "a measured one from the Crystallography Open Database", "before_relaxation": {"space_group": "P4_2/mnm", "cell": {"a": 4.65, "c": 3.084}, "sites": [["Ni", "2a", 0, 0, 0], ["F", "4f", 0.3036, 0.3036, 0]]}}, "values": {"volume_Å3_per_atom": 11.53, "density_g_per_cm3": 4.64, "formation_energy_eV_per_atom": -1.712, "band_gap_eV": 1.35, "least_direct_gap_eV": 1.41, "magnetic_order": "antiferromagnetic", "net_spin_moment_μB_per_formula_unit": 0.0, "largest_atomic_spin_moment_μB": 1.61}, "measured": ["Measured at an unlisted temperature: a = 4.650 Å and c = 3.084 Å (Costa et al., Acta Crystallographica B, 1993; COD 2100985). The relaxed volume is 3.7% larger. In the measured cell, the relaxed fractional coordinates put every atom within 0.01 Å of its measured place."], "notes_on_the_results": {"notes": ["Relaxed NiF₂: space group P4_2/mnm, 6 atoms in the primitive cell, 11.53 Å³ per atom, 4.64 g/cm³", "Neighbours: Ni has 6 F at 2.03 Å [NiF₆ octahedron, angles 81 to 99°]. F has 3 Ni at 2.03 Å. The shortest Ni–Ni distance is 3.10 Å.", "Formation energy: −1.712 eV per atom, from ferromagnetic fcc Ni (space group Fm-3m) and F₂ molecules.", "Magnetism: antiferromagnetic, with no net moment. Spins are parallel out to 3.10 Å, and opposed in all of the Ni–Ni pairs at 3.68 Å and in none at 4.72 Å. The spins form alternating (100) layers, 2.4 Å apart. The moments within atomic spheres, whose radii are about 0.4 of each atom's shortest bond and so grow with it, are Ni ±1.61, F ±0.04 μB.", "This is the lowest state found from ten collinear starts. On the structure relaxed from parallel spins, rougher runs with fewer k-points give the states these energies in meV per Ni, by the share of Ni–Ni pairs that are opposed: this order (none at 3.13 Å, all at 3.68 Å and none at 4.72 Å), −57; half at 3.13 Å, 3/4 at 3.68 Å and none at 4.72 Å, −48; all at 3.13 Å, half at 3.68 Å and half at 4.72 Å, −39; all at 3.13 Å, half at 3.68 Å and all at 4.72 Å, −37; parallel, 0. With each relaxed and with the full k-points, this state lies 58 meV per Ni below parallel spins. The list leaves out further states, from −37 up.", "Band gap (PBE): 1.35 eV, indirect, from Γ to M. The least direct gap is 1.41 eV, at M."]}, "run_times": {"this_calculation": ["VASP, PBE single point, 13 runs: from 10 s (6 atoms, 175 k-points, light settings) to 72 s (12 atoms, 64 k-points, spin-polarised, light settings) on 16 vCPUs, summing to 7.4 min.", "VASP, PBE single point, 2 runs (24 atoms, 32 k-points, spin-polarised, light settings): 1.9 to 2.2 min each on 32 vCPUs (Intel Xeon).", "The learned potential PET-OMat, finite-difference Hessian to precondition DFT's relaxation, 2 runs (6 atoms): 9 to 13 s each on 4 vCPUs (Intel Xeon).", "VASP, PBE relaxation, 2 runs (6 atoms, spin-polarised, 2 steps): 34 s (144 k-points) and 35 s (72 k-points) on 16 vCPUs.", "VASP, PBE single point with band energies (6 atoms, 300 k-points, bands at 147 k-points, spin-polarised): 52 s on 16 vCPUs (Intel Xeon).", "Together these used 4.7 vCPU-hours."]}}